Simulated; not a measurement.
{"title": "GeCl₂ leaving (*Si)GeCl₃, on Si(111), with one H on each top Si atom", "sort": "elimination of a divalent product", "process": "chemical etching, by neutral molecules or atoms in a vacuum, with no ions, light or solvent", "equation": "(*Si)GeCl₃ → *SiCl + GeCl₂(g)", "notation": "A star marks an atom that is bound to the rest of the solid, a dot a dangling bond, and (g) one molecule or atom in the gas.", "surface": "Si(111), with one H on each top Si atom. In place of one H, a further Ge atom with Cl, Cl and Cl was bound to the surface.", "series": [{"series": "A surface atom hands back one end group and leaves with two (the surface: Si(111), with one H on each top Si atom; the site: 1; the atom's bonds to the solid: 1; the added atom: Ge; the group that moves: Cl)", "what_changes": "the atom's end groups", "here": "Cl₃"}, {"series": "A surface atom hands back one end group and leaves with two (the surface: Si(111), with one H on each top Si atom; the site: 1; the atom's end groups: X₃; the atom's bonds to the solid: 1; the added atom: Ge; the group that moves: X)", "what_changes": "the halogen X", "here": "Cl"}], "method": {"slab": "The slab was cut from the bulk crystal, with 3 bilayers and an H-capped back. The lowest bilayer and its H are held. For this record DFT relaxed all but the 27 held atoms of the slab's 75 (GeSi₅₄H₁₇Cl₃), in a periodic cell of 11.53 by 11.53 Å at 120° (1.15 nm²) that is 27.5 Å high. The cell's sides and the held atoms' places were set beforehand, with our DFT code, another plane-wave PAW code.", "dft": "Plane-wave PAW DFT in VASP 6.6.1, with a cutoff of 500 eV, a 2×2 mesh of k-points shifted from Γ by 0.5 and 0.5 of a step, Gaussian smearing of 0.01 eV and a dipole correction. Each gas is one molecule in a box, at the same cutoff. The PAW datasets are VASP's Cl_h, Ge_d, H_GW and Si, whose projectors are applied in real space on slabs. Structures were converged on r²SCAN+rVV10's own forces, to 0.03 eV/Å unless a doubt says otherwise, by our optimiser, in which a learned potential only chooses the next point. Each energy is then a single point from a fresh start, with its total moment held at a whole number. Where a closed shell on a slab had orbitals that polarise easily, or a narrow gap, a start with opposed moments was tried too, and a triplet if that won, if the gap was narrow or, in r²SCAN+rVV10, if one atom had filled and empty levels close together. A molecule with a small gap was tried at other total moments. Other methods began from r²SCAN+rVV10's moments, and on a slab kept an open shell's total. The lowest state is given, and that search can miss a lower one. The values in HSE06-D3(BJ), rev-vdW-DF2 and RPBE are such single points on r²SCAN+rVV10's structures, and not those methods' own minima or saddles. RPBE has no dispersion term, so can put a state that dispersion binds, as it does a large adsorbed molecule, far too high. Short launches in RPBE start each run, seed its spins, and print the charges of r²SCAN+rVV10's orbitals, which they then hold still. Their energies and forces, of which VASP can warn, aren't used. HSE06's exact exchange is on VASP's coarser grid (PRECFOCK = Fast), which by an estimate puts about 1% of such cases off by 0.02 to 0.05 eV, or over 10% of a small value.", "search": "Paths were searched with the potential PET-MAD (PET-MAD-S 1.6, learned from r²SCAN without spin), with D3(BJ) added. From 3 choices of reacting atoms it relaxed 105 poses with the bonds half made, tried to climb from 12 of them to saddles, and drove the bonds from 10 other starts, and found 11 paths, repeats included. 4 of the lowest paths were then tried in DFT. The record gives the lowest, preferring those without side reactions. Each saddle has a negative curvature in DFT, and was followed down on both sides. A lower path, or another reaction altogether, may exist. Beside those counts, a second search from 29 new starts, with another learned potential, offered DFT two further paths. The lowest product was also sought by a second search, from new starts.", "clusters": "A value “on a cluster” is the slab's in HSE06-D3(BJ), plus the named method's less HSE06-D3(BJ)'s on H9Cl3GeSi4, which is cut from each structure around the reacting atoms, with H on its 9 cut bonds. A gas is its own cluster. Those runs are PySCF's, all-electron and scalar-relativistic (X2C), with density fitting and no counterpoise correction. The functionals are in x2c-TZVPPall with added diffuse functions, and the VV10 and rVV10 terms are evaluated on densities that were converged without them. CCSD(T) is on restricted Hartree–Fock orbitals in x2c-TZVPPall, with a frozen core, and without the empty natural orbitals that MP2 and HSE06 hardly fill. MP2 adds those orbitals and the step to x2c-QZVPPall with diffuse functions, without extrapolating. Whatever the cluster leaves out, such as most of a molecule's binding by dispersion, stays the hybrid's. As a test of the cut, the change from r²SCAN+rVV10 to HSE06-D3(BJ) in the barrier differs by 0.02 eV between cluster and slab, or 2% of that value. In six steps of deposition, ωB97M-V's values on a cluster lay a mean 0.07 eV (6%) from its values on the whole slab in our DFT code, mostly binding more, and 0.19 eV (25%) for one adsorption.", "zero_point_terms": "They are harmonic, from the vibrations of 8 atoms at and around the reacting bonds, with all the others held. DFT's are from central differences of 0.03 Å, which soften the turning of an X–H, so that a free H₂'s or HF's reads up to about 200i cm⁻¹. "}, "known_errors": ["Against seven measured activation energies of eliminations from silanes, halodisilanes and germanes in the gas, r²SCAN+rVV10 with zero-point terms was off by 0.18 eV on average (8%), and missed our mark on the changes between like reactions (0.28 eV off, or about 100% of their mean size). On those molecules ωB97M-V (7%) and CCSD(T) (5%) met our marks. Taking SiF₂, SiCl₂, GeCl₂ or GeBr₂ out of a whole dimer on a perfect (100) terrace needed about twice the energy that their measured desorption temperatures imply (2.1 eV or 93% more, for an assumed prefactor of 10¹⁴ per second), which missed our mark, so a real face probably loses them by another route. These checks, and any counts of repeated searches, are from calculations in our DFT code, another code. The quickest 26 of 28 steps that were searched afresh in both codes had the same sort of outcome, though in one a search found only a part of the path. Their r²SCAN+rVV10 barriers and other energies differed by a mean 0.018 eV (under 2%), and by at most 0.05 eV but for two reaction energies (0.13 and 0.28 eV), whose searches probably found different products. The other 2 weren't compared.", "In a random 44 steps with a whole barrier, a harder search from another seed moved that by a mean 0.04 eV (3%), and lowered no highest saddle by over 0.05 eV, but in two it found only a barrier 0.3 or 0.5 eV (5 or 48%) higher. Of eight with a partial or stray path, it lowered one by 1.05 eV (75% of those barriers' mean). Of 11 with no barrier, it gave a saddle in one. ", "Energies are electronic ones, extrapolated to no smearing, with no zero-point, thermal or entropy terms and no spin–orbit coupling. They hold for this slab and coverage, and the slab's size wasn't varied for this case."], "reacting_bonds": {"mechanism_searched": "The reacting Ge atom hands Cl to the Si atom below it, and leaves.", "site_and_mechanism": "directly", "bonds_to_form": ["Si46–Cl75"], "bonds_to_break": ["Ge72–Cl75", "Ge72–Si46"]}, "outcome": "One saddle was found on the path.", "values": [{"quantity": "barrier", "definition": "The energy of the saddle less that of the surface before the step. The path itself starts 0.04 eV above the latter, and no barrier between those two was calculated.", "eV": {"r²SCAN+rVV10": 1.18, "CCSD(T) on a cluster": 1.37, "HSE06-D3(BJ)": 1.27, "rev-vdW-DF2": 0.98, "RPBE": 1.03, "ωB97M-V on a cluster": 1.26}, "agreement": "The slab's 3 methods with dispersion span 0.29 eV, or 25% of r²SCAN+rVV10's value.", "zero_point_term_to_add_eV": {"r²SCAN+rVV10": -0.03}}, {"quantity": "reverse barrier", "definition": "The energy of the saddle less that of the path's end.", "eV": {"r²SCAN+rVV10": 0.74, "CCSD(T) on a cluster": 0.93, "HSE06-D3(BJ)": 0.79, "rev-vdW-DF2": 0.77, "RPBE": 1.06, "ωB97M-V on a cluster": 0.98}, "agreement": "The slab's 3 methods with dispersion span 0.05 eV, or 7% of r²SCAN+rVV10's value.", "zero_point_term_to_add_eV": {"r²SCAN+rVV10": 0.0}}, {"quantity": "reaction energy", "definition": "The energy of the products apart less that of the surface before the step. It's negative where the step releases energy. The surface after was relaxed from this path's end, and may not be in its lowest form.", "eV": {"r²SCAN+rVV10": 0.79, "CCSD(T) on a cluster": 0.83, "HSE06-D3(BJ)": 0.95, "rev-vdW-DF2": 0.55, "RPBE": -0.14, "ωB97M-V on a cluster": 0.7}, "agreement": "The slab's 3 methods with dispersion agree on the sign, and span 0.40 eV, or 51% of r²SCAN+rVV10's value. RPBE, without dispersion, has the opposite sign to r²SCAN+rVV10.", "zero_point_term_to_add_eV": {"r²SCAN+rVV10": -0.04}}, {"quantity": "reaction energy before anything leaves", "definition": "The energy of the path's end less that of the surface before the step.", "eV": {"r²SCAN+rVV10": 0.45, "CCSD(T) on a cluster": 0.44, "HSE06-D3(BJ)": 0.48, "rev-vdW-DF2": 0.21, "RPBE": -0.03, "ωB97M-V on a cluster": 0.29}, "agreement": "The slab's 3 methods with dispersion agree on the sign, and span 0.27 eV, or 60% of r²SCAN+rVV10's value.", "zero_point_term_to_add_eV": {"r²SCAN+rVV10": -0.03}}, {"quantity": "desorption energy of what leaves", "definition": "The energy of the products apart less that of the path's end. It includes the surface's relaxation afterwards, and no barrier to it was searched for.", "eV": {"r²SCAN+rVV10": 0.35, "CCSD(T) on a cluster": 0.39, "HSE06-D3(BJ)": 0.47, "rev-vdW-DF2": 0.34, "RPBE": -0.11, "ωB97M-V on a cluster": 0.42}, "agreement": "The slab's 3 methods with dispersion agree on the sign, and span 0.13 eV, or 37% of r²SCAN+rVV10's value. RPBE, without dispersion, has the opposite sign to r²SCAN+rVV10.", "zero_point_term_to_add_eV": {"r²SCAN+rVV10": -0.01}}], "rate_constants": {"about": "log₁₀ of rates in s⁻¹ over one saddle at one site, by harmonic transition-state theory. Each takes its method's energies, and r²SCAN+rVV10's quantum vibrations of the atoms that the zero-point terms cover, with those under 50 cm⁻¹ raised to that. The spread is that of the methods with dispersion. It isn't the whole error, since tunnelling, other paths, anharmonic motion and the other atoms' entropy are left out. None is given where a barrier is too low for the theory, or from a molecule that the method binds by under 3kT. They haven't been checked against measurements, and aren't rates of growth or etching.", "tables": [{"of": "From the surface before the step over the saddle.", "rates": [{"celsius": 25, "log10_per_second": {"r²SCAN+rVV10": -6.7, "CCSD(T) on a cluster": -9.8, "HSE06-D3(BJ)": -8.2, "rev-vdW-DF2": -3.2, "RPBE": -4.2, "ωB97M-V on a cluster": -8.1}, "spread_in_decades": 6.6}, {"celsius": 250, "log10_per_second": {"r²SCAN+rVV10": 1.8, "CCSD(T) on a cluster": 0.0, "HSE06-D3(BJ)": 1.0, "rev-vdW-DF2": 3.8, "RPBE": 3.3, "ωB97M-V on a cluster": 1.0}, "spread_in_decades": 3.8}, {"celsius": 600, "log10_per_second": {"r²SCAN+rVV10": 6.4, "CCSD(T) on a cluster": 5.3, "HSE06-D3(BJ)": 5.9, "rev-vdW-DF2": 7.6, "RPBE": 7.2, "ωB97M-V on a cluster": 5.9}, "spread_in_decades": 2.3}]}, {"of": "Backwards from the path's end over the saddle.", "rates": [{"celsius": 25, "log10_per_second": {"r²SCAN+rVV10": -0.6, "CCSD(T) on a cluster": -3.8, "HSE06-D3(BJ)": -1.4, "rev-vdW-DF2": -1.0, "RPBE": null, "ωB97M-V on a cluster": -4.6}, "spread_in_decades": 4.0}, {"celsius": 250, "log10_per_second": {"r²SCAN+rVV10": 4.8, "CCSD(T) on a cluster": 2.9, "HSE06-D3(BJ)": 4.3, "rev-vdW-DF2": 4.5, "RPBE": null, "ωB97M-V on a cluster": 2.5}, "spread_in_decades": 2.3}, {"celsius": 600, "log10_per_second": {"r²SCAN+rVV10": 7.6, "CCSD(T) on a cluster": 6.5, "HSE06-D3(BJ)": 7.3, "rev-vdW-DF2": 7.5, "RPBE": null, "ωB97M-V on a cluster": 6.2}, "spread_in_decades": 1.4}]}]}, "notes": ["A separate search over sites and conformers found no product of this equation alone that lies more than 0.05 eV below this path's."], "states": {"about": "All of these are r²SCAN+rVV10's, unless a key names another method. An atom's number is its place in the cell, and a bonded neighbour is any atom within about 1.3 times the sum of the covalent radii, which at a saddle can be a mere contact. Energies count from the surface before the step, with any arriving gas far away. An imaginary wavenumber is from DFT's curvature along a direction that the optimiser's model gave, so its size is roughly a lower limit. A slab's gap and edges are those of the whole thin slab at its k-points, surface states and underside included, so they aren't the material's own. Those points omit Γ, so they can overstate even the slab's gap, and serve only to compare states. Where a molecule has no bound empty level, its LUMO is a state of its box. The dipole is the whole cell's, and is positive where its positive end is on top. Bader's charges are left out where their basins were doubtful, and on a slab with covalent bonds between like atoms, where their signs can mislead. Hirshfeld's are on another scale, and are usually several times smaller. ", "in_order": [{"state": "the surface before the step", "is": "a minimum", "energy_eV": 0.0, "lengths_Å": {"Si46–Cl75": 3.82, "Ge72–Cl75": 2.16, "Ge72–Si46": 2.4}, "bonded_neighbours_Å": {"Si46": "Si45 2.35, Si43 2.35, Si37 2.35, Ge72 2.40", "Ge72": "Cl73 2.16, Cl75 2.16, Cl74 2.16, Si46 2.40", "Cl75": "Ge72 2.16"}, "hirshfeld_charges_e": {"Si46": 0.01, "Ge72": 0.3, "Cl75": -0.11}, "gap_eV": {"r²SCAN+rVV10": 1.43, "HSE06-D3(BJ)": 1.85}, "band_edges_from_the_vacuum_eV": {"r²SCAN+rVV10": {"highest_filled": -5.73, "lowest_empty": -4.3}, "HSE06-D3(BJ)": {"highest_filled": -5.97, "lowest_empty": -4.12}}, "dipole_e_Å": -0.42}, {"state": "the path's start", "is": "a minimum", "energy_eV": 0.04, "lengths_Å": {"Si46–Cl75": 3.84, "Ge72–Cl75": 2.16, "Ge72–Si46": 2.42}}, {"state": "the saddle", "is": "a saddle", "energy_eV": 1.18, "lengths_Å": {"Si46–Cl75": 2.62, "Ge72–Cl75": 2.35, "Ge72–Si46": 2.64}, "angles_deg": {"Ge72–Cl75–Si46": 64, "Ge72–Si46–Cl75": 53}, "bonded_neighbours_Å": {"Si46": "Si37 2.35, Si45 2.35, Si43 2.37, Cl75 2.62", "Ge72": "Cl74 2.18, Cl73 2.18, Cl75 2.35", "Cl75": "Ge72 2.35, Si46 2.62"}, "hirshfeld_charges_e": {"Si46": 0.08, "Ge72": 0.26, "Cl75": -0.08}, "gap_eV": {"r²SCAN+rVV10": 1.27, "HSE06-D3(BJ)": 1.71}, "dipole_e_Å": -0.54}, {"state": "the path's end", "is": "a minimum", "energy_eV": 0.45, "lengths_Å": {"Si46–Cl75": 2.12, "Ge72–Cl75": 2.9, "Ge72–Si46": 4.43}, "bonded_neighbours_Å": {"Si46": "Cl75 2.12, Si37 2.34, Si43 2.34, Si45 2.34", "Ge72": "Cl74 2.19, Cl73 2.21", "Cl75": "Si46 2.12"}, "hirshfeld_charges_e": {"Si46": 0.1, "Ge72": 0.3, "Cl75": -0.04}, "gap_eV": {"r²SCAN+rVV10": 1.42, "HSE06-D3(BJ)": 1.85}, "dipole_e_Å": -0.57}, {"state": "the surface after the step", "is": "a minimum", "lengths_Å": {"Si46–Cl75": 2.09}, "bonded_neighbours_Å": {"Si46": "Cl75 2.09, Si37 2.34, Si43 2.34, Si45 2.35", "Cl75": "Si46 2.09"}, "hirshfeld_charges_e": {"Si46": 0.09, "Cl75": -0.1}, "gap_eV": {"r²SCAN+rVV10": 1.43, "HSE06-D3(BJ)": 1.85}, "band_edges_from_the_vacuum_eV": {"r²SCAN+rVV10": {"highest_filled": -5.25, "lowest_empty": -3.83}, "HSE06-D3(BJ)": {"highest_filled": -5.5, "lowest_empty": -3.65}}, "dipole_e_Å": -0.13}, {"state": "the leaving gas", "is": "a molecule of GeCl₂", "bonded_neighbours_Å": {"Ge72": "Cl73 2.18, Cl74 2.18"}, "hirshfeld_charges_e": {"Ge72": 0.36}, "homo_lumo_gap_eV": {"r²SCAN+rVV10": 3.6, "HSE06-D3(BJ)": 4.35}}]}, "structures": {"about": "Positions in Å of the reacting groups and the atoms that hold them, with the vacuum along +z. The minima and saddles are r²SCAN+rVV10's. The slab is periodic in its plane, so two bonded atoms may be printed a cell apart.", "the path's start": "Si37 5.79 5.56 13.80; Si43 1.90 5.56 13.80; Si45 3.85 2.19 13.80; Si46 3.85 4.43 14.50; Ge72 3.84 4.44 16.91; Cl73 3.85 2.47 17.79; Cl74 5.53 5.44 17.80; Cl75 2.13 5.41 17.78", "the saddle": "Si37 5.80 5.56 13.79; Si43 1.93 5.54 13.77; Si45 3.85 2.19 13.80; Si46 3.88 4.42 14.52; Ge72 4.88 3.83 16.90; Cl73 4.26 2.19 18.19; Cl74 6.04 5.13 18.21; Cl75 2.88 5.04 16.86", "the path's end": "Si37 5.78 5.55 13.76; Si43 1.91 5.55 13.75; Si45 3.84 2.20 13.78; Si46 3.84 4.44 14.46; Ge72 5.38 2.90 18.32; Cl73 3.87 1.28 18.33; Cl74 4.59 4.14 19.95; Cl75 3.76 4.56 16.57"}, "run_times": ["relaxations with the learned potential PET-MAD and D3(BJ) (75 atoms): 40 s on 8 vCPUs (AMD EPYC).", "search for the step's paths with the learned potential PET-MAD and D3(BJ) (75 atoms): 776 s on 16 vCPUs (AMD EPYC).", "starts for a second search with the learned potential PET-MAD and D3(BJ) (75 atoms): 255 s on 8 vCPUs (AMD EPYC).", "searches for saddles and their ends with a learned potential, and not DFT (75 atoms): 16 s on one shared H100.", "single points on a second search's paths with the learned potential PET-MAD and D3(BJ) (75 atoms): 44 s on 4 vCPUs (AMD EPYC).", "search for the lowest product with the learned potential PET-MAD and D3(BJ) (75 atoms): 146 s on 16 vCPUs (AMD EPYC).", "first guesses at the step's saddles with the learned potential PET-MAD and D3(BJ) (75 atoms): 300 s on 16 vCPUs (AMD EPYC).", "relaxations with a learned potential, and not DFT (72 atoms): 10 s on one shared H100.", "checks of the proposed structures with the learned potential PET-MAD and D3(BJ) (75 atoms): 36 s on 8 vCPUs (AMD EPYC).", "single points of a molecule or a capped cluster in HSE06-D3(BJ), ωB97M-V, r²SCAN+rVV10, in a triple-zeta basis, in PySCF, 5 runs (3 to 17 atoms): 21 to 188 s each on 8 vCPUs (AMD EPYC, Intel Xeon).", "CCSD(T) of a molecule or a capped cluster in a triple-zeta basis, with MP2 in a quadruple-zeta one, in PySCF, 3 runs (17 atoms): 753 to 992 s each on 16 vCPUs (AMD EPYC).", "CCSD(T) of a molecule or a capped cluster in a triple-zeta basis, with MP2 in a quadruple-zeta one, in PySCF, 2 runs (3 to 14 atoms): 24 to 124 s each on 8 vCPUs (AMD EPYC)."]}